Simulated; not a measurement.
{"formula": "Sr5Ca4", "space_group": "I4/mmm", "property": "magnetic ground state among collinear orders", "method": {"name": "r²SCAN", "program": "dft", "known_error": "On metals with no moment on V to Ni or in an f shell in our tests, it told rightly whether a magnet has a net moment or is an antiferromagnet in 4 of 7, gave moments to 7 of 18 that have no magnetic order, and made weak magnets' moments several times too large. Its competing phases and elements may have used any of our builds. Put on one zero, their energies agreed within 0.13 meV per atom in nine of ten, but about one magnetic run in fifty ended in another state."}, "notes": ["The moments are spins alone, and a site's is that within a sphere whose radius is about 0.4 of its atom's shortest bond.", "A label such as Sr1 counts that element's sites, in the structure's order."], "caution": "Some of these results are doubtful; see the notes after them.", "values": {"magnetic_order": "ferromagnetic", "kind_of_order_is_decided_in_this_method": false, "net_moment_μB_per_formula_unit": 0.84, "magnetisation_T": 0.022, "site_moments_μB": {"Sr1": 0.04, "Sr2": 0.04, "Ca": 0.04}, "spin_polarisation_at_fermi_level_percent": -12, "list_of_orders": [{"order": "parallel spins", "energy_meV_per_magnetic_atom": 0}, {"order": "no moments", "energy_meV_per_magnetic_atom": 1.3}]}, "structure": {"cell": {"a": 12.451, "c": 5.841}, "sites": [["Sr", "2a", 0, 0, 0], ["Sr", "8i", 0.3278, 0, 0], ["Ca", "8h", 0.3331, 0.3331, 0]], "relaxed_in": "r²SCAN", "starting_structure": "a calculated one from the Alexandria database"}, "ground_state": {"method": "r²SCAN", "program": "dft", "energy_above_hull_meV_per_atom": 29}, "notes_on_the_results": {"notes": ["By their coarse meshes of k-points, the list's energies can be several meV off.", "The polarisation is averaged over about 0.1 eV, and is negative since it favours the minority spin.", "The magnetic order is undecided, since the lowest states are too close to rank with confidence. One of them has no moments, and the values are for another. DFT often gives a metal weak moments that the real one lacks, so this one's may not be real.", "This is the lowest state found from seven collinear starts. The list's distances and energies, per Sr or Ca atom, are from rougher runs with fewer k-points, on the structure relaxed from parallel spins. With the full k-points, and relaxed only where that promised a gain, the best other state lies 0.5 meV per Sr or Ca atom higher."]}}